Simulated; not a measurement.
{"formula": "Pd4Pt5Ga4", "space_group": "I4/m", "property": "optical response and colour of a metal", "method": {"name": "r²SCAN", "program": "dft", "known_error": "In our tests on 21 metals, its reflectance near 633 nm missed the measured one by 4 percentage points in the median, but by 19 to 28 in copper, TiN and AuAl₂, and in an earlier test by 38 in VN."}, "notes": ["The spectrum is that of independent particles, without local fields or spin–orbit coupling. The free electrons' damping isn't calculated, but taken as 0.1 eV. The transitions between bands are smeared by 0.1 eV, and their lifetimes, which would smooth peaks and dips, are left out.", "A reflectance is a flat surface's at normal incidence, and the colour is that of its mirror reflection in daylight. They and ε are means over polarisations. The film is free-standing and has that mean ε, and the sunlight is AM1.5G. The sphere is far smaller than the wavelength, and a value for a range is a mean over photon energy.", "The lowest plasmon is taken as the first energy at which ε₁ rises through zero with an ε₂ under 2, or under 5 if that zero is sharp."], "structure": {"cell": {"a": 9.715, "c": 4.089}, "sites": [["Pd", "8h", 0.1023, 0.3888, 0], ["Pt", "2a", 0, 0, 0], ["Pt", "8h", 0.3184, 0.5957, 0], ["Ga", "8h", 0.1131, 0.759, 0]], "relaxed_in": "r²SCAN", "starting_structure": "a calculated one from the Alexandria database"}, "values": {"unscreened_plasma_energy_of_free_electrons_eV": 3.79, "least_unscreened_plasma_energy_over_polarisations_eV": 3.59, "polarisation_of_plasmon_and_onset": "none, as they are those of the mean ε", "lowest_plasmon_eV": null, "interband_onset_eV": null, "reflectance_percent": {"450 nm": 52, "550 nm": 58, "633 nm": 60, "650 nm": 61}, "permittivity_at_633_nm": {"ε1": -5.7, "ε2": 20}, "interband_ε2": {"0.5 eV": 68, "0.75 eV": 65, "1 eV": 42, "1.25 eV": 36, "1.5 eV": 29, "2 eV": 20, "3 eV": 11, "5 eV": 6.9}, "plasmonic_quality_−ε1/ε2_at_633_nm": 0.28, "colour_CIELAB": {"L*": 81, "a*": 0, "b*": 5, "C*": 5}, "sunlight_absorbed_by_an_opaque_piece_percent": 38, "daylight_through_a_10_nm_film_percent": 24, "width_of_hyperbolic_range_eV": 0.0, "absorption_of_a_small_sphere_in_water_um2_per_um3": {"400 to 700 nm": 18, "700 to 1350 nm": 4.4}, "mean_interband_ε2_from_800_to_2500_nm": 47}, "ground_state": {"method": "r²SCAN", "program": "dft", "energy_above_hull_meV_per_atom": 30, "magnetic_order": "none"}, "notes_on_the_results": {"notes": ["The free electrons' plasma energy is 3.79 eV (3.9 across c and 3.6 along c). The mean ε₁ first rises through zero at 4.12 eV, but with an ε₂ of 7.2 that is too damped to count as a plasmon. The mean ε has no plasmon up to 24 eV.", "The mean ε₂ of the transitions between bands is already over 1 at 0.3 eV, the lowest energy that is looked at, so no onset is given.", "The absorption of a small sphere of it in water has no strong, clear peak between 0.5 and 5 eV, but rises to 51 μm² per μm³ by 5 eV. The sphere's plasmon needs ε₁ near −3.5 and a small ε₂.", "From 0.59 eV to 1.51 eV, ε₁ is negative for one polarisation and positive for another, and that is the widest of several such stretches. But to count as hyperbolic it has to be larger in size than ε₂ in both, and no such range is 0.05 eV wide. Within that stretch it comes nearest at 1.24 eV, where ε is −12 + 37i across c and 5.3 + 36i along c."]}, "run_times": {"this_property": ["r²SCAN single point with independent-particle optics (13 atoms, 375 k-points, 213 bands, k·p interpolation between the k-points): 3.4 min on 4 vCPUs (AMD EPYC)."]}}